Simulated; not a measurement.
{"formula": "EuBi2O4Br", "space_group": "P4/mmm", "property": "orbital make-up of the electronic states", "method": {"name": "r²SCAN, with Löwdin's projections of the states", "program": "our DFT code", "known_error": "In our tests on 61 crystals, our DFT code and VASP agreed within 0.05 eV on a centre and 1 point on a share nine times in ten, but another choice of orbitals often changes a share by 10 to 60% of itself, and typically moves a centre by 0.1 eV, or by 0.3 for an early metal's d and 0.7 for a metal's p."}, "notes": ["Our DFT code projects the states on free atoms' orbitals, made orthogonal by Löwdin's method, and our own script averages over energy, so counts and shares are approximate.", "A shell's centre is the mean energy of the middle 80% of its filled states, over all its element's atoms, and its marks are the means around their 10% and 90% points. Its count includes its share of the bonds, so a formally empty shell has one too.", "What a shell has below the lowest energy that is counted, as in the 2s bands of N, O and F, is left out, so its count can be short.", "Energies are from the valence-band top, and states are counted down to −12 eV, or −17 for Bi 6s. A shell may have gaps between its marks, so its centre is a mean and needn't be a level. Weight in a distant band can pull a mark far out, and the centre too.", "The shares of the highest filled and the lowest empty state are means over any states that are degenerate with them. Those within 0.3 eV can differ, since a flatter band nearby can outweigh that state.", "The rest of the states lies in shells that aren't named, such as most elements' outer s, or in no orbital, as between the atoms. Most metals' empty p shells aren't projected on, so their neighbours' counts and shares take in part of that weight.", "The d shell of Eu is wide enough to take in part of the neighbours' states, so its weight in the filled states can be too high.", "These states are calculated without spin–orbit coupling, which would split Bi 6p, Br 4p and Eu 4f.", "The remaining notes are on the crystal's structure and ground state.", "r²SCAN puts Eu's filled 4f levels too high, which narrows the gap of a compound of divalent Eu or closes it, and its volume can be 5% too small. It also binds trivalent Eu too weakly, by about 0.6 eV for each Eu atom beyond its usual error, in our test against measurement.", "Beside the open 4f shell of trivalent Ce, Eu or Yb, the gap in r²SCAN usually opens at the 4f levels, and was 4 to 8 times too narrow in our tests on five oxides.", "r²SCAN can choose the wrong magnetic order, or give one to a crystal that really has none."], "caution": "The crystal's structure or ground state is in some doubt; see the notes after the results.", "structure": {"cell": {"a": 3.911, "c": 9.298}, "sites": [["Eu", "1a", 0, 0, 0], ["Bi", "2h", 0.5, 0.5, 0.2702], ["O", "4i", 0, 0.5, 0.1534], ["Br", "1b", 0, 0, 0.5]], "relaxed_in": "r²SCAN", "starting_structure": "a measured one from the Crystallography Open Database"}, "values": {"filled_shells": {"Eu 5d": {"electrons_per_atom": 1.1, "centre_eV": -3.14, "lower_mark_eV": -5.7, "upper_mark_eV": -1.4}, "Eu 4f": {"electrons_per_atom": 6.2, "centre_eV": -0.87, "lower_mark_eV": -1.6, "upper_mark_eV": -0.2}, "Bi 6s": {"electrons_per_atom": 1.7, "centre_eV": -8.49, "lower_mark_eV": -10.3, "upper_mark_eV": -1.5}, "Bi 6p": {"electrons_per_atom": 1.4, "centre_eV": -3.59, "lower_mark_eV": -4.7, "upper_mark_eV": -1.5}, "O 2p": {"electrons_per_atom": 4.9, "centre_eV": -2.48, "lower_mark_eV": -4.9, "upper_mark_eV": -1.0}, "Br 4p": {"electrons_per_atom": 5.5, "centre_eV": -1.83, "lower_mark_eV": -3.6, "upper_mark_eV": -1.0}}, "shares_within_0.3_eV_of_the_valence_band_top_percent": {"Eu 4f": 67, "O 2p": 25, "Br 4p": 3, "Bi 6s": 2, "Bi 6p": 1, "the rest": 2}, "shares_within_0.3_eV_of_the_conduction_band_bottom_percent": {"Eu 4f": 83, "O 2p": 14, "Bi 6p": 1, "the rest": 2}, "shares_of_the_highest_filled_state_percent": {"Eu 4f": 47, "O 2p": 38, "Bi 6s": 6, "Br 4p": 5, "Bi 6p": 2, "the rest": 2}, "shares_of_the_lowest_empty_state_percent": {"Eu 4f": 87, "O 2p": 9, "Bi 6p": 1, "the rest": 2}}, "ground_state": {"method": "r²SCAN", "program": "our DFT code", "energy_above_hull_meV_per_atom": 0, "magnetic_order": "antiferromagnetic"}, "notes_on_the_results": {"notes": ["The remaining notes are on the crystal's structure and ground state.", "Its Eu has a moment of about 6 μB, which marks it as trivalent, or nearly so. The real trivalent ion has no moment in its ground state, since its orbital moment, which is left out here, cancels its spin. r²SCAN also puts its one empty majority-spin 4f level at or just above the Fermi level, which closes any real gap or makes it far too narrow."]}, "run_times": {"this_property": ["Our DFT code, r²SCAN single point with density of states (16 atoms, 128 k-points, 896-point k-mesh for the density of states, spin-polarised): 44 s on 16 vCPUs (AMD EPYC)."]}}